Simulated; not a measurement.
{"formula": "K2CaGeCl6", "space_group": "R3", "property": "orbital make-up of the electronic states", "method": {"name": "r²SCAN+rVV10, with Löwdin's projections of the states", "program": "our DFT code", "known_error": "In our tests on 61 crystals, our DFT code and VASP agreed within 0.05 eV on a centre and 1 point on a share nine times in ten, but another choice of orbitals often changes a share by 10 to 60% of itself, and typically moves a centre by 0.1 eV, or by 0.3 for an early metal's d and 0.7 for a metal's p."}, "notes": ["Our DFT code projects the states on free atoms' orbitals, made orthogonal by Löwdin's method, and our own script averages over energy, so counts and shares are approximate.", "A shell's centre is the mean energy of the middle 80% of its filled states, over all its element's atoms, and its marks are the means around their 10% and 90% points. Its count includes its share of the bonds, so a formally empty shell has one too.", "Energies are from the valence-band top, and states are counted down to −17 eV. A shell may have gaps between its marks, so its centre is a mean and needn't be a level. Weight in a distant band can pull a mark far out, and the centre too.", "The shares of the highest filled and the lowest empty state are means over any states that are degenerate with them. Those within 0.3 eV can differ, since a flatter band nearby can outweigh that state.", "The rest of the states lies in shells that aren't named, such as most elements' outer s, or in no orbital, as between the atoms. Most metals' empty p shells aren't projected on, so their neighbours' counts and shares take in part of that weight.", "The empty d shell of Ca is projected on for the shares, and not for the counts.", "The d shell of Ca is wide enough to take in part of the neighbours' states, so its weight in the filled states can be too high.", "The remaining notes are on the crystal's structure and ground state.", "The gap of a halide in r²SCAN+rVV10 is typically 25 to 35% too narrow, by our tests."], "structure": {"cell": {"a": 7.398, "c": 17.772}, "sites": [["K", "3a", 0, 0, 0], ["K", "3a", 0, 0, 0.4977], ["Ca", "3a", 0, 0, 0.7307], ["Ge", "3a", 0, 0, 0.2302], ["Cl", "9b", 0.0829, 0.338, 0.308], ["Cl", "9b", 0.0871, 0.7418, 0.8096]], "relaxed_in": "r²SCAN+rVV10", "starting_structure": "a calculated one from the Alexandria database"}, "values": {"filled_shells": {"K 3p": {"electrons_per_atom": 6.0, "centre_eV": -12.33, "lower_mark_eV": -12.4, "upper_mark_eV": -12.3}, "Ge 4s": {"electrons_per_atom": 2.0, "centre_eV": -5.38, "lower_mark_eV": -8.9, "upper_mark_eV": -0.2}, "Ge 4p": {"electrons_per_atom": 1.5, "centre_eV": null, "lower_mark_eV": null, "upper_mark_eV": -3.2}, "Cl 3p": {"electrons_per_atom": 5.6, "centre_eV": -2.18, "lower_mark_eV": -3.5, "upper_mark_eV": -1.3}}, "shares_within_0.3_eV_of_the_valence_band_top_percent": {"Cl 3p": 65, "Ge 4s": 28, "Ca 3d": 3, "the rest": 3}, "shares_within_0.3_eV_of_the_conduction_band_bottom_percent": {"Ge 4p": 60, "Ca 3d": 12, "Cl 3p": 12, "the rest": 16}, "shares_of_the_highest_filled_state_percent": {"Cl 3p": 68, "Ge 4s": 29, "the rest": 2}, "shares_of_the_lowest_empty_state_percent": {"Ge 4p": 58, "Ca 3d": 17, "Cl 3p": 8, "the rest": 17}}, "ground_state": {"method": "r²SCAN+rVV10", "program": "our DFT code", "energy_above_hull_meV_per_atom": 56, "magnetic_order": "none"}, "notes_on_the_results": {"notes": ["Part of Ge 4p lies far down, among the s bands, which pull its lower mark down to −14.5 eV, and can pull its centre too, which comes out at −5.17 eV, so neither is given as a value.", "The highest energy at which K 3p holds most of the states is −12.25 eV, and the next band begins 4.90 eV above that."]}, "run_times": {"this_property": ["Our DFT code, r²SCAN+rVV10 single point with density of states, 2 runs (10 atoms, 4×4×4 k-mesh, 9×9×9 k-mesh for the density of states): 28 to 38 s each on 16 vCPUs (Intel Xeon).", "Of these, the runs added for the analysis of the shells (methods run: r²SCAN+rVV10) used 7.5 vCPU-minutes.", "Of these, the runs added for the analysis of the band edges (methods run: r²SCAN+rVV10) used 10 vCPU-minutes.", "A calculation may also rest on runs that weren't added for it."]}}